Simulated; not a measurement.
{"formula": "YCo2Zn4", "space_group": "I4/mmm", "property": "electric field gradients and quadrupole couplings", "method": {"name": "r²SCAN", "program": "dft", "known_error": "In our tests on 74 crystals, none a known magnet or with a U, 83 quadrupole couplings lay typically 10% from the measured ones, but small ones can be far off, and in four salts with nearly degenerate d orbitals Fe's Mössbauer splittings were mostly 1.6 to 3 times too large."}, "notes": ["The gradients are those of the magnetic state, whose order, uneven filling of the orbitals or slight distortion can give a site a gradient or an asymmetry that the structure's symmetry forbids.", "The remaining notes are on the crystal's structure and ground state.", "r²SCAN puts the magnetic metals Cr, Fe and Co too low in energy beside many of their compounds, so one that has been made can seem unstable, most of all where that element is among its competing phases.", "r²SCAN can give a metal moments that are too large, or that the real one lacks, and can choose the wrong order."], "caution": "Some of these results are doubtful; see the notes after them.", "structure": {"cell": {"a": 6.472, "c": 4.902}, "sites": [["Y", "2a", 0, 0, 0], ["Co", "4d", 0, 0.5, 0.25], ["Zn", "8h", 0.3069, 0.3069, 0]], "relaxed_in": "r²SCAN", "starting_structure": "a calculated one from the Alexandria database"}, "values": {"sites": null}, "ground_state": {"method": "r²SCAN", "program": "dft", "energy_above_hull_meV_per_atom": 56, "magnetic_order": "antiferromagnetic"}, "notes_on_the_results": {"notes": ["The gradients are for atoms at rest. Vzz is the tensor's principal value of largest size, in 10²¹ V/m², and η its asymmetry. C_Q is the size of eQVzz/h, for ⁵⁹Co, which has spin 7/2 and Q = +420 mb (Stone, IAEA, INDC(NDS)-0833, 2021). None is given as a value, since a gradient at Co didn't settle.", "The gradient at Co didn't settle, since its Vzz of about −0.35 changes by 0.12 on a coarser mesh of k-points.", "Vzz at other sites: Y +1.60, Zn −4.15.", "At another element's site that isn't called unsure, a coarser mesh of k-points may change the gradient by up to a quarter, or by 0.04 × 10²¹ V/m² where it is small."]}, "run_times": {"this_property": ["r²SCAN single point with electric field gradients, 2 runs (28 atoms, spin-polarised): 56 s (135 k-points) and 73 s (288 k-points) on 16 vCPUs (AMD EPYC)."]}}